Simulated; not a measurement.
{"formula": "HoCoSn", "space_group": "Pnma", "property": "magnetic ordering temperature, exchange couplings and magnons", "method": {"name": "r²SCAN linear response, with a classical Monte Carlo", "program": "Our DFT code and UppASD 6.0.2"}, "notes": ["The spins are turned slightly, with all the electrons free to relax, and the energy is mapped on E = −Σ J e·e over pairs of unit vectors, so a positive J favours parallel spins.", "The model leaves out anisotropy, which can hold a collinear order against a small gain.", "The Curie–Weiss temperature is much rougher than an ordering temperature, and can have the wrong sign where couplings compete.", "A coupling's neighbours are the number of such pairs that an atom of its first site has, on average.", "The values leave out spin–orbit coupling.", "The remaining notes are on the crystal's structure and ground state.", "Ho is calculated as trivalent, with its 4f electrons held in the core, so their moment and levels are left out. Its PAW file is pslibrary's, regenerated with an added f projector that was set by agreement with VASP.", "r²SCAN puts the magnetic metals Cr, Fe and Co too low in energy beside many of their compounds, so one that has been made can seem unstable, most of all where that element is among its competing phases.", "A non-collinear magnetic order, of which none was calculated, may be lower.", "The ground state's values with spin–orbit coupling are our DFT code's without it, plus the changes that VASP finds in r²SCAN, since our DFT code can't add it with our PAW files that hold 4f electrons in the core.", "r²SCAN can give a metal moments that are too large, or that the real one lacks, and can choose the wrong order."], "caution": "Some of these results are doubtful; see the notes after them.", "structure": {"cell": {"a": 7.291, "b": 4.57, "c": 7.428}, "sites": [["Ho", "4c", 0.0234, 0.25, 0.2128], ["Co", "4c", 0.3424, 0.25, 0.9338], ["Sn", "4c", 0.2096, 0.25, 0.6024]], "relaxed_in": "r²SCAN", "starting_structure": "a calculated one from the Materials Project"}, "values": {"neel_temperature_without_4f_moments_K": 226, "mean_field_temperature_without_4f_moments_K": 355, "curie_weiss_temperature_without_4f_moments_K": -92, "model_keeps_the_order": false, "magnon_bandwidth_meV": null, "mean_spins_with_what_they_induce_μB": {"Co": 1.35}, "chief_couplings": [{"pair": "Co–Co", "distance_Å": 3.39, "neighbours": 2, "spins": "parallel", "J_meV": 27.8}, {"pair": "Co–Co", "distance_Å": 4.56, "neighbours": 2, "spins": "parallel", "J_meV": -13.0}, {"pair": "Co–Co", "distance_Å": 4.56, "neighbours": 4, "spins": "opposed", "J_meV": -9.6}, {"pair": "Co–Co", "distance_Å": 4.56, "neighbours": 2, "spins": "opposed", "J_meV": -3.1}, {"pair": "Co–Co", "distance_Å": 5.58, "neighbours": 2, "spins": "parallel", "J_meV": 2.2}, {"pair": "Co–Co", "distance_Å": 5.95, "neighbours": 2, "spins": "opposed", "J_meV": -1.4}, {"pair": "Co–Co", "distance_Å": 6.45, "neighbours": 4, "spins": "opposed", "J_meV": -1.2}, {"pair": "Co–Co", "distance_Å": 7.37, "neighbours": 4, "spins": "opposed", "J_meV": -0.5}]}, "measured": ["The measured magnetic order of its Ho atoms is antiferromagnetic, by neutron diffraction, on a polycrystal, at low temperature (Bazela et al., Journal of Magnetism and Magnetic Materials, 1994). The calculation holds the 4f electrons of Ho in the core, and so leaves out their moments.", "The measured Néel temperature of its Ho atoms is 7.8 K, by magnetic measurements (Gorlich et al., Journal of Physics Condensed Matter, 1994). The calculation holds the 4f electrons of Ho in the core, and so leaves out their moments.", "A real order can be non-collinear, or repeat over a longer distance than any of the few arrangements that are calculated."], "ground_state": {"method": "r²SCAN", "program": "our DFT code", "energy_above_hull_meV_per_atom": 39, "magnetic_order_without_4f_moments": "antiferromagnetic"}, "notes_on_the_results": {"notes": ["In this calculation it is a metal. The 4f spins of Ho are left out, since those electrons are held in the core. So these results are for the other spins alone. In the real crystal the 4f spins couple to those, which can change the order, its temperature and its magnons, most where the other spins' own couplings are weak.", "All of one atom's couplings add up to: Co +91.2 meV. In such a sum each counts as positive where it favours this order. The model fades them out between 12 and 24 Å, and each sum is of the faded ones, though the chief couplings are given whole. In the model, parallel spins lie 58 meV per spin above this order, with the structure held.", "Cooled in UppASD, the model ends in a spiral or canted state, 0.33 meV per spin below this order. That gain is 0.7% of the cooled state's energy. In that state the Co–Co pairs at 3.39 Å that are parallel in this order have a mean cosine of +0.94, and the Co–Co pairs at 4.56 Å that are parallel in this order have a mean cosine of +0.77.", "In a classical Monte Carlo (UppASD) the cooled state orders at 226 K, against 355 K in mean field. That state isn't the collinear order that was calculated, but is nearly level with it and has no net moment either, so its temperatures are taken for the crystal's. Couplings that oppose this order cancel 33% of those that favour it. The Monte Carlo's figure is sensitive to errors in that share.", "The response is on a k-mesh of 432 points, with a smearing of 0.1 eV.", "A metal's distant couplings converge slowly. In our test on 142 metals of up to 16 atoms, by the force theorem, a k-mesh 1.5 times as fine, with the couplings faded out by 36 Å, changed the mean-field temperature by a median 1%. It changed those stiffnesses and magnon speeds that we would give as values by a median 3%, and one in ten by over 14%, and it reversed the order's stability against small turns in 9 of the metals.", "The remaining notes are on the crystal's structure and ground state.", "Learned potentials relaxed some other structures of this formula and put them higher, and DFT didn't calculate them, so one may still be lower."]}, "run_times": {"this_property": ["Our DFT code, r²SCAN single point (12 atoms, 60 k-points, spin-polarised, light settings): 18 s on 4 vCPUs (AMD EPYC).", "Our DFT code, r²SCAN single point with exchange couplings (12 atoms, 432 k-points, spin-polarised): 8.7 min on 16 vCPUs (Intel Xeon).", "UppASD, classical Heisenberg Monte Carlo temperature scan with the model's ground state (4 spins and 1,876 couplings per cell, supercells of some thousands of spins): 9.0 min on 2 vCPUs (AMD EPYC).", "Together these used 2.6 vCPU-hours."]}}